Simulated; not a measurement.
{"formula": "AgRu2(P2O7)2", "space_group": "P-1", "property": "band gap", "method": {"name": "HSE06, without phonons or spin–orbit coupling", "program": "dft", "known_error": "In our one test on a magnet of a 4d or 5d metal HSE06's gap was about 2 eV wider than the measured one, and in 44 magnetic insulators of 3d metals it missed by 0.7 eV on average."}, "notes": ["Coordinates of k are in the reciprocal axes of the conventional cell.", "The remaining notes are on the crystal's structure and ground state.", "Without a U, r²SCAN can turn an insulating oxide or halide with moments into a metal.", "r²SCAN can give a metal moments that are too large, or that the real one lacks, and can choose the wrong order."], "caution": "Some of these results are doubtful; see the notes after them.", "structure": {"cell": {"a": 4.803, "b": 6.995, "c": 8.002, "alpha": 91.08, "beta": 92.59, "gamma": 105.76}, "sites": [["Ag", "1a", 0, 0, 0], ["Ru", "1b", 0, 0, 0.5], ["Ru", "1e", 0.5, 0.5, 0], ["P", "2i", 0.0216, 0.6267, 0.7547], ["P", "2i", 0.3821, 0.7643, 0.3016], ["O", "2i", 0.1343, 0.3265, 0.0913], ["O", "2i", 0.1183, 0.8035, 0.6475], ["O", "2i", 0.184, 0.9024, 0.3047], ["O", "2i", 0.2038, 0.5453, 0.3524], ["O", "2i", 0.2787, 0.5482, 0.801], ["O", "2i", 0.3722, 0.1904, 0.5652], ["O", "2i", 0.4707, 0.7526, 0.1212]], "relaxed_in": "r²SCAN", "starting_structure": "a calculated one from the Open Quantum Materials Database"}, "values": {"band_gap_eV": 0.22, "gap_type": "direct", "valence_top_at": "zone-boundary point k = (−0.5, 0.5, 0.5)", "conduction_bottom_at": "zone-boundary point k = (−0.5, 0.5, 0.5)", "least_direct_gap_eV": 0.22}, "ground_state": {"method": "r²SCAN", "program": "dft", "energy_above_hull_meV_per_atom": 0, "band_gap_eV": 0.0, "magnetic_order": "ferromagnetic"}, "notes_on_the_results": {"notes": ["Both edges belong to the minority spin.", "HSE06 can hold up moments and open a false gap in a compound of a 4d or 5d metal that is really a metal, as many ruthenates and molybdates are.", "The remaining notes are on the crystal's structure and ground state.", "The ground state leaves out spin–orbit coupling, which is strong on Ru, and can change or remove the moments, and with them the order and any gap."]}, "run_times": {"this_property": ["HSE06 single point with band energies, 3 runs (21 atoms, 72 k-points, spin-polarised): from 10 min (bands at 12 k-points) to 22 min (bands at 7 k-points) on 32 vCPUs, summing to 53 min.", "PBEsol+U single point, 7 runs (21 atoms, 12 k-points, spin-polarised): 11 s to 1.9 min each on 4 vCPUs (AMD EPYC), summing to 3.3 min.", "PBEsol+U search for the lowest filling of the orbitals (21 atoms, 12 k-points, spin-polarised, light settings): 61 s on 4 vCPUs (AMD EPYC).", "Together these used 28 vCPU-hours."]}}